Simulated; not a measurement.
{"formula": "TiCu4Zn", "space_group": "F-43m", "property": "orbital make-up of the electronic states", "method": {"name": "r²SCAN, with Löwdin's projections of the states", "program": "our DFT code", "known_error": "In our tests on 61 crystals, our DFT code and VASP agreed within 0.05 eV on a centre and 1 point on a share nine times in ten, but another choice of orbitals often changes a share by 10 to 60% of itself, and typically moves a centre by 0.1 eV, or by 0.3 for an early metal's d and 0.7 for a metal's p."}, "notes": ["Our DFT code projects the states on free atoms' orbitals, made orthogonal by Löwdin's method, and our own script averages over energy, so counts and shares are approximate.", "A shell's centre is the mean energy of the middle 80% of its filled states, over all its element's atoms, and its marks are the means around their 10% and 90% points. Its count includes its share of the bonds, so a formally empty shell has one too.", "In our tests against measurement (in arXiv:1505.05245 and arXiv:2007.11150), r²SCAN put the d states of Zn and Cd 1.6 to 3.2 eV too high.", "Energies are from the Fermi level, and states are counted down to −12 eV, or −17 for Ti 3d and Zn 3d. A shell may have gaps between its marks, so its centre is a mean and needn't be a level. Weight in a distant band can pull a mark far out, and the centre too.", "Densities of states are of both spins, and are converged to about 5%, except beside narrow peaks and in dips. Those at the Fermi level are averaged over about 0.1 eV, so beside a steep edge they take in its tail.", "The rest of the states lies in shells that aren't named, such as most elements' outer s, or in no orbital, as between the atoms. Most metals' empty p shells aren't projected on, so their neighbours' counts and shares take in part of that weight."], "structure": {"cell": {"a": 6.746}, "sites": [["Ti", "4a", 0, 0, 0], ["Cu", "16e", 0.6249, 0.6249, 0.6249], ["Zn", "4c", 0.25, 0.25, 0.25]], "relaxed_in": "r²SCAN", "starting_structure": "a calculated one from the Alexandria database"}, "values": {"filled_shells": {"Ti 3d": {"electrons_per_atom": 3.0, "centre_eV": -1.94, "lower_mark_eV": -5.0, "upper_mark_eV": -0.2}, "Cu 3d": {"electrons_per_atom": 9.7, "centre_eV": -3.36, "lower_mark_eV": -4.7, "upper_mark_eV": -2.1}, "Zn 3d": {"electrons_per_atom": 10.0, "centre_eV": -7.37, "lower_mark_eV": -7.5, "upper_mark_eV": -7.0}}, "states_at_the_fermi_level_per_eV_per_atom": 0.26, "mean_states_per_eV_per_atom_in_ranges_from_the_fermi_level": {"−1.5 to 0 eV": 0.5, "−0.3 to 0 eV": 0.71, "0 to 0.3 eV": 0.18, "0 to 1.5 eV": 0.77}, "shares_at_the_fermi_level_percent": {"Ti 3d": 59, "Cu 3d": 14, "the rest": 27}, "states_at_the_fermi_level_per_eV_per_atom_of_its_element": {"Ti 3d": 0.92, "Cu 3d": 0.055, "Zn 3d": 0.006}}, "ground_state": {"method": "r²SCAN", "program": "our DFT code", "energy_above_hull_meV_per_atom": 58, "magnetic_order": "none"}, "notes_on_the_results": {"notes": ["Within 1.5 eV of the Fermi level the density of states, per eV and atom and averaged over about 0.1 eV, is highest (1.83) at +0.70 eV. It stays above half of that from +0.53 to +0.83 eV. Within 1.5 eV of the Fermi level it is lowest (0.17) at +0.15 eV."]}, "run_times": {"this_property": ["Our DFT code, r²SCAN single point with density of states (6 atoms, 9×9×9 k-mesh, 17×17×17 k-mesh for the density of states): 17 s on 4 vCPUs (AMD EPYC)."]}}